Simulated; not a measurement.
{"formula": "RbLi2BN2", "space_group": "I4/mmm", "property": "refractive index and optical absorption", "method": {"name": "r²SCAN by independent particles, moved to HSE06's gap, without excitons, local fields, phonons or spin–orbit coupling", "program": "dft", "known_error": "In our tests on 54 crystals with direct gaps over 1.2 eV, it missed the refractive index measured below the gap by 3% on average, while Abbe numbers were about a quarter too high, and absorption near the edge was often only half the measured."}, "notes": ["Local fields, which are strong in a molecule or a molecular ion, would lower the index most along its bonds, and can halve the birefringence.", "Coordinates of k are in the reciprocal axes of the conventional cell.", "The remaining notes are on the crystal's structure and ground state.", "The gap in r²SCAN is typically 20 to 30% too narrow, by our tests."], "values": {"refractive_index_at_long_wavelengths": 1.87, "electronic_permittivity": 3.51, "refractive_index_at_589_nm": 1.91, "refractive_index_at_589_nm_by_polarisation": {"across c": 1.83, "along c": 2.07}, "birefringence_at_long_wavelengths": 0.225, "birefringence_at_589_nm": 0.247, "abbe_number": 34, "onset_of_direct_absorption_at_1_per_μm_eV": 5.22, "onset_above_band_gap_eV": 0.77, "onset_of_direct_absorption_at_10_per_μm_eV": 5.85, "direct_absorption_at_589_nm_per_μm": 0, "efficiency_of_an_ideal_solar_cell_0.5_μm_thick_by_direct_absorption_percent": 0.0}, "structure": {"cell": {"a": 4.06, "c": 9.078}, "sites": [["Rb", "2a", 0, 0, 0], ["Li", "4d", 0, 0.5, 0.25], ["B", "2b", 0, 0, 0.5], ["N", "4e", 0, 0, 0.3521]], "relaxed_in": "r²SCAN", "starting_structure": "a calculated one from the Alexandria database"}, "ground_state": {"method": "r²SCAN", "program": "dft", "energy_above_hull_meV_per_atom": 4, "magnetic_order": "none"}, "notes_on_the_results": {"notes": ["Every transition is moved up by 0.68 eV, which makes the least direct gap 4.88 eV, as in HSE06. The band gap in HSE06 is 4.45 eV, and without phonons nothing is absorbed between the two.", "The transition across r²SCAN's least direct gap, at the zone-boundary point k = (0, 0, 1), is forbidden or nearly so: its Kane energy 2|p|²/m is under 0.01 eV. The first transition at that point whose mean Kane energy is 1 eV or more lies 2.18 eV higher.", "Direct absorption that is under 1 per μm, but can still matter in a thick piece, begins at the least direct gap of 4.88 eV.", "Some polarisation reaches 1 per μm at 5.16 eV, and at 5.41 eV all of them do, a spread of 0.24 eV. By axis, it is first reached at 5.41 eV across c and 5.16 eV along c.", "Up to 12 eV, the mean ε₂, smoothed by 0.1 eV, has peaks of 7.2 at 7.4 eV and 4.6 at 9.5 eV.", "The onsets share the error of HSE06's gap. In our tests on crystals other than halides to which it gave 4 to 6 eV, HSE06 missed 14 measured band gaps by 0.4 eV on average, nearly always too narrow, and 28 edges of absorption by as much, either way."]}, "run_times": {"this_property": ["HSE06 single point with band energies (6 atoms, 75 k-points, bands at 1 k-point): 2 s on 16 vCPUs (AMD EPYC).", "r²SCAN single point with independent-particle optics (6 atoms, 200 k-points, 100-point k-mesh for the optics, 32 bands, k·p interpolation between the k-points): 16 s on 4 vCPUs (Intel Xeon).", "r²SCAN single point with independent-particle optics (6 atoms, 200 k-points, 1 k-point for the optics, 11 empty bands): 6 s on 4 vCPUs (Intel Xeon).", "Together these used 2.0 vCPU-minutes."]}}